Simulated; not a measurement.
{"formula": "Cu3Zn", "space_group": "Pmmn", "property": "orbital make-up of the electronic states", "method": {"name": "r²SCAN, with Löwdin's projections of the states", "program": "our DFT code", "known_error": "In our tests on 61 crystals, our DFT code and VASP agreed within 0.05 eV on a centre and 1 point on a share nine times in ten, but another choice of orbitals often changes a share by 10 to 60% of itself, and typically moves a centre by 0.1 eV, or by 0.3 for an early metal's d and 0.7 for a metal's p."}, "notes": ["Our DFT code projects the states on free atoms' orbitals, made orthogonal by Löwdin's method, and our own script averages over energy, so counts and shares are approximate.", "A shell's centre is the mean energy of the middle 80% of its filled states, over all its element's atoms, and its marks are the means around their 10% and 90% points. Its count includes its share of the bonds, so a formally empty shell has one too.", "In our tests against measurement (in arXiv:1505.05245 and arXiv:2007.11150), r²SCAN put the d states of Zn and Cd 1.6 to 3.2 eV too high.", "Energies are from the Fermi level, and states are counted down to −12 eV, or −17 for Zn 3d. A shell may have gaps between its marks, so its centre is a mean and needn't be a level. Weight in a distant band can pull a mark far out, and the centre too.", "Densities of states are of both spins, and are converged to about 5%, except beside narrow peaks and in dips. Those at the Fermi level are averaged over about 0.1 eV, so beside a steep edge they take in its tail."], "caution": "Some of these results are doubtful; see the notes after them.", "structure": {"origin_choice": 2, "cell": {"a": 4.191, "b": 5.126, "c": 4.427}, "sites": [["Cu", "2a", 0.25, 0.25, 0.1712], ["Cu", "4e", 0.25, 0, 0.6666], ["Zn", "2b", 0.25, 0.75, 0.1672]], "relaxed_in": "r²SCAN", "starting_structure": "a calculated one from the Alexandria database"}, "values": {"filled_shells": {"Cu 3d": {"electrons_per_atom": 9.8, "centre_eV": -3.2, "lower_mark_eV": -4.5, "upper_mark_eV": -2.1}, "Zn 3d": {"electrons_per_atom": 10.0, "centre_eV": -7.67, "lower_mark_eV": -7.9, "upper_mark_eV": -7.0}}, "states_at_the_fermi_level_per_eV_per_atom": 0.25, "mean_states_per_eV_per_atom_in_ranges_from_the_fermi_level": {"−1.5 to 0 eV": 0.32, "−0.3 to 0 eV": 0.28, "0 to 0.3 eV": 0.25, "0 to 1.5 eV": 0.26}, "shares_at_the_fermi_level_percent": {"Cu 3d": 23, "Zn 3d": 1, "the rest": 76}, "states_at_the_fermi_level_per_eV_per_atom_of_its_element": {"Cu 3d": 0.078, "Zn 3d": 0.007}}, "ground_state": {"method": "r²SCAN", "program": "our DFT code", "energy_above_hull_meV_per_atom": 0, "magnetic_order": "none"}, "notes_on_the_results": {"notes": ["Within 1.5 eV of the Fermi level the density of states, per eV and atom and averaged over about 0.1 eV, is highest (0.39) at the lower end of that range. Within 1.5 eV of the Fermi level it is lowest (0.24) at the upper end of that range.", "The rest of the states lies in shells that aren't named, such as most elements' outer s, or in no orbital, as between the atoms. At the Fermi level it is so large that the named shells are a poor description. Most metals' empty p shells aren't projected on, so their neighbours' counts and shares take in part of that weight."]}, "run_times": {"this_property": ["Our DFT code, r²SCAN single point with density of states (8 atoms, 504 k-points, 3,120-point k-mesh for the density of states): 31 s on 16 vCPUs (Intel Xeon)."]}}